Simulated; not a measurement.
{"formula": "TlPuGeO5", "space_group": "P-1", "property": "effective masses", "method": {"name": "r²SCAN without spin–orbit coupling or phonons, as the bare bands' conductivity masses, averaged over each edge's carriers at 300 K", "program": "The DFT code and BoltzTraP2 26.3.1"}, "notes": ["A carrier's mass is the harmonic mean over directions.", "The distance to the next band is the least at one k-point, among the states within 0.1 eV of the edge.", "A density-of-states mass is that of one band with both spins which would hold as many carriers.", "The moments are held in their order, which a real crystal may have lost at 300 K. Another order, even of nearly the same energy, can halve or double a heavy mass.", "Values are capped at 50 mₑ. A heavier mass is only rough, and the interpolation's noise can make it far too light.", "In reality an actinide's 5f bands are much changed by spin–orbit coupling and by correlation, which are left out, so the figures for any edge that is made of them are only a rough guide.", "Coordinates of k are in the reciprocal axes of the conventional cell.", "The remaining notes are on the crystal's structure and ground state.", "A partly filled 5f shell has several states in r²SCAN, and a calculation can end in one that is up to 0.1 eV per atom above the lowest, with another gap and another ranking of the magnetic orders. An order of the 5f electrons can distort a crystal far more here than it really does: in our tests it strained a cubic one by 3.5%.", "r²SCAN puts the filled 5f levels of plutonium too high and the empty ones too low, so the real gap may be much wider than r²SCAN's, as it was by 1.5 to 2 eV in our tests of three dioxides.", "r²SCAN can choose the wrong magnetic order, or give one to a crystal that really has none."], "caution": "Some of these results are doubtful; see the notes after them.", "values": {"electron_mass_mₑ": 20, "electron_masses_by_direction_mₑ": {"at 4° from [01−1]": 11, "at 16° from [011]": 22, "at 8° from the normal to the bc plane": "over 50"}, "electron_density_of_states_mass_mₑ": 7.6, "effective_density_of_conduction_states_at_300_K_per_cm3": 5.3e+20, "conduction_bottom_at": "zone-boundary point k = (0, 0.5, 0)", "distance_to_the_next_conduction_band_of_its_spin_eV": 0.05, "distance_to_the_conduction_bottom_of_the_other_spin_eV": 0.58, "hole_mass_mₑ": 9.9, "hole_masses_by_direction_mₑ": {"at 2° from b": 4.4, "at 18° from the normal to the ab plane": 18, "at 23° from a": "over 50"}, "hole_density_of_states_mass_mₑ": 8.3, "effective_density_of_valence_states_at_300_K_per_cm3": 6e+20, "valence_top_at": "near k = (0.25, 0.06, 0.27)", "distance_to_the_next_valence_band_of_its_spin_eV": 0.03, "distance_to_the_valence_top_of_the_other_spin_eV": 0.18}, "structure": {"cell": {"a": 5.853, "b": 6.227, "c": 7.822, "alpha": 111.79, "beta": 99.17, "gamma": 105.53}, "sites": [["Tl", "2i", 0.3524, 0.6688, 0.1939], ["Pu", "1a", 0, 0, 0], ["Pu", "1b", 0, 0, 0.5], ["Ge", "2i", 0.3151, 0.6783, 0.6969], ["O", "2i", 0.0183, 0.1348, 0.7834], ["O", "2i", 0.0942, 0.7018, 0.8291], ["O", "2i", 0.2602, 0.3638, 0.5628], ["O", "2i", 0.2912, 0.8449, 0.5604], ["O", "2i", 0.3884, 0.1921, 0.1363]], "relaxed_in": "r²SCAN", "starting_structure": "a calculated one from the Alexandria database"}, "ground_state": {"method": "r²SCAN", "program": "dft", "energy_above_hull_meV_per_atom": 92, "magnetic_order": "ferromagnetic"}, "notes_on_the_results": {"notes": ["Electrons, whose edge lies at the zone-boundary point k = (0, 0.5, 0): 10.7 mₑ at 4° from [01−1], 21.5 at 16° from [011] and 82 at 8° from the normal to the bc plane, with a harmonic mean of 19.7. Their density-of-states mass, that of one band with both spins which would hold as many carriers as all their valleys do, is 7.63 mₑ. At the edge's own wavevector, the next band of its spin lies 0.06 eV higher. Among the states within 0.1 eV of the edge, that vertical distance falls to about 0.05 eV. The other spin's edge lies about 0.58 eV higher.", "Holes, whose edge lies at a point near k = (0.25, 0.06, 0.27): 4.36 mₑ at 2° from b, 18.4 at 18° from the normal to the ab plane and 51 at 23° from a, with a harmonic mean of 9.90. Their density-of-states mass, that of one band with both spins which would hold as many carriers as all their valleys do, is 8.26 mₑ. At the edge's own wavevector, the next band of its spin lies 0.20 eV lower. Among the states within 0.1 eV of the edge, that vertical distance falls to about 0.03 eV. The other spin's edge lies about 0.18 eV lower.", "HSE06 puts the valence top at zone-boundary point k = (0.5, −0.5, 0.5), so the holes' masses may differ from these.", "The gap of these bands, 0.92 eV, is well under HSE06's, 1.79, so their edges may be other states than the real ones, or have other shapes.", "The remaining notes are on the crystal's structure and ground state.", "The crystal's relaxation began in space group C2/c with 16 atoms in the primitive cell, and didn't keep that symmetry.", "The ground state's moments on plutonium are the spins alone, without the orbital moments that spin–orbit coupling brings. The real moments on plutonium, and their order, may be quite different, or they may vanish."], "on_the_method": {"known_error": "We have no test on magnets or on bands as narrow as its electrons' and holes', whose masses depend strongly on the functional, and whose real carriers often hop as small polarons."}}, "run_times": {"this_property": ["r²SCAN single point with band energies, 6 runs (16 atoms, 175 k-points, spin-polarised): from 1.7 min (bands at 1 k-point) to 3.4 min (bands at 303 k-points) on 16 vCPUs (Intel Xeon), summing to 15 min.", "BoltzTraP2, band interpolation and Boltzmann transport (16 atoms, 10 bands, 400 irreducible k-points): 13 s on 4 vCPUs (AMD EPYC).", "Together these used 4.1 vCPU-hours."]}}